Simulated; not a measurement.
{"formula": "Y2Pt3AgGa4", "space_group": "P-4m2", "property": "Bader charges", "method": {"name": "r²SCAN, with Bader's analysis of the density", "program": "our DFT code", "known_error": "In our tests on over 100 crystals, our DFT code's and VASP's mean charges of an element differed by 0.01 e in the median, and by about 0.3 e at most, in perchlorates, where our DFT code's match a calculation with all the electrons."}, "notes": ["Sites are numbered by element in the order of the structure's list, and are given only where an element's atoms differ by 0.05 e or more.", "A Bader charge is not an oxidation state: in a salt it's usually smaller, and in an alloy it also counts how the atoms share the space.", "Our own script averages the atoms' charges, and gives any maximum of the density on a bond between two like atoms of a non-metal or metalloid to those atoms.", "Electrons between the atoms, as in an electride, count as an atom's unless the density has a maximum there.", "The values leave out spin–orbit coupling."], "structure": {"cell": {"a": 4.201, "c": 10.578}, "sites": [["Y", "2g", 0, 0.5, 0.2604], ["Pt", "1a", 0, 0, 0], ["Pt", "2g", 0, 0.5, 0.6337], ["Ag", "1b", 0.5, 0.5, 0], ["Ga", "1c", 0.5, 0.5, 0.5], ["Ga", "1d", 0, 0, 0.5], ["Ga", "2g", 0, 0.5, 0.863]], "relaxed_in": "r²SCAN", "starting_structure": "a calculated one from the Alexandria database"}, "values": {"mean_charges_e": {"Y": 1.83, "Pt": -1.56, "Ag": -0.35, "Ga": 0.34}, "charges_of_unlike_sites_e": {"Pt1": -1.22, "Pt2": -1.73, "Ga1": 0.44, "Ga2": 0.43, "Ga3": 0.26}, "mean_basin_volumes_Å3": {"Y": 16.0, "Pt": 25.6, "Ag": 19.4, "Ga": 14.6}}, "ground_state": {"method": "r²SCAN", "program": "our DFT code", "energy_above_hull_meV_per_atom": 45, "magnetic_order": "none"}, "run_times": {"this_property": ["Our DFT code, r²SCAN single point with Bader charges (10 atoms, 486 k-points): 29 s on 4 vCPUs (AMD EPYC)."]}}